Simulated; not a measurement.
{"formula": "Ag4Hg3Sn2Se9", "space_group": "P1", "property": "dielectric response", "method": {"name": "r²SCAN perturbation theory for the field, and r²SCAN+rVV10 finite displacements for the vibrations, at 0 K", "program": "dft", "known_error": "In our tests against measurements, in r²SCAN, electronic permittivities over 5, in transition metals' compounds, were typically 16% too high (12 crystals), and static ones under 20 in those compounds were 13% off (10, mostly measured at room temperature)."}, "notes": ["In our tests on crystals that have gaps under 1.5 eV and no Pb or Bi, the electronic permittivity was up to 40% off.", "The indices and the reflectance, at normal incidence, hold well below the gap and above the vibrations, and the polarisability is by Clausius and Mossotti's relation. A single permittivity is a mean over directions, and the single index and the reflectance follow from the mean electronic permittivity. The principal indices are listed lowest first, and the birefringence is their spread.", "Tensors have x along a and y in the plane of a and b, and a Born tensor is that of the atom at its site's listed position, with a row for each direction of the field. An element's sites are numbered in the structure's order.", "The listed frequencies are harmonic, at Γ and transverse, with each degenerate set given once. Stability away from Γ wasn't calculated.", "The static permittivity is for a cell that keeps its shape, so it leaves out any part from a piezoelectric strain.", "The values leave out spin–orbit coupling.", "The remaining notes are on the crystal's structure and ground state.", "r²SCAN+rVV10 puts Cu's and Ag's filled d levels too high, so such a compound's gap is typically 0.6 to 1.1 eV too narrow, and can close."], "caution": "Some of these results are doubtful; see the notes after them.", "values": {"static_permittivity": 15.7, "electronic_permittivity": 9.3, "ionic_permittivity": 6.41, "refractive_index": 3.05, "principal_refractive_indices": [2.942, 3.024, 3.177], "birefringence": 0.235, "reflectance_below_the_gap": 0.256, "electronic_polarisability_Å3_per_formula_unit": 85.0, "static_permittivity_tensor": [[16.3, 0.6, -0.9], [0.6, 16.4, 0.1], [-0.9, 0.1, 14.4]], "electronic_permittivity_tensor": [[9.55, 0.42, 0.26], [0.42, 9.13, 0.49], [0.26, 0.49, 9.21]], "born_charges_e": [{"site": "Ag1", "mean": 1.13, "tensor": [[1.33, -0.14, 0.12], [0.16, 1.39, -0.06], [-0.04, 0.06, 0.65]]}, {"site": "Ag2", "mean": 1.11, "tensor": [[0.76, 0.08, 0.3], [0, 1.28, 0.06], [0.01, 0.06, 1.3]]}, {"site": "Ag3", "mean": 1.2, "tensor": [[1.25, 0.18, -0.03], [0.07, 1.27, -0.04], [-0.1, 0.09, 1.07]]}, {"site": "Ag4", "mean": 1.18, "tensor": [[1.33, -0.1, 0.02], [-0.2, 1.06, -0.17], [-0.12, -0.11, 1.17]]}, {"site": "Hg1", "mean": 2.27, "tensor": [[2.55, -0.04, -0.65], [0.35, 2.37, -0.07], [0.02, 0.1, 1.89]]}, {"site": "Hg2", "mean": 1.93, "tensor": [[2.3, 0.73, 0.18], [0.47, 1.33, 0.29], [-0.15, 0.04, 2.17]]}, {"site": "Hg3", "mean": 2.62, "tensor": [[2.41, 0.31, 0.09], [0.01, 2.61, -0.14], [-0.13, -0.08, 2.85]]}, {"site": "Sn1", "mean": 2.9, "tensor": [[3.07, 0.27, -0.38], [-0.22, 2.81, 0.05], [0.8, 0.4, 2.84]]}, {"site": "Sn2", "mean": 3.02, "tensor": [[3.13, -0.32, -0.16], [0.12, 2.79, 0.59], [0.14, -0.66, 3.14]]}, {"site": "Se1", "mean": -1.98, "tensor": [[-2.29, -0.27, -0.04], [-0.22, -2.12, -0.18], [0.08, 0.01, -1.54]]}, {"site": "Se2", "mean": -1.56, "tensor": [[-2.39, -0.35, 0.07], [-0.13, -1.32, -0.26], [-0.11, -0.29, -0.98]]}, {"site": "Se3", "mean": -1.84, "tensor": [[-2.06, -0.15, 0.33], [0.2, -1.92, -0.06], [0.22, 0.12, -1.53]]}, {"site": "Se4", "mean": -2.23, "tensor": [[-2.26, 0.17, 0.39], [0.04, -1.91, 0.3], [-0.03, 0.27, -2.53]]}, {"site": "Se5", "mean": -2.09, "tensor": [[-2.46, -0.04, 0.49], [0, -1.62, -0.08], [0.38, -0.2, -2.19]]}, {"site": "Se6", "mean": -2.08, "tensor": [[-1.52, -0.47, -0.52], [-0.35, -1.91, -0.46], [-0.26, -0.27, -2.82]]}, {"site": "Se7", "mean": -1.94, "tensor": [[-1.79, 0.55, -0.26], [0.35, -1.99, 0.31], [-0.17, 0.52, -2.04]]}, {"site": "Se8", "mean": -1.8, "tensor": [[-1.48, -0.25, -0.05], [-0.17, -2.21, 0.25], [-0.2, 0.16, -1.71]]}, {"site": "Se9", "mean": -1.83, "tensor": [[-1.87, -0.14, 0.1], [-0.48, -1.9, -0.36], [-0.34, -0.22, -1.71]]}], "infrared_active_frequencies_cm-1": [17, 20, 23, 24, 25, 29, 31, 33, 37, 39, 44, 46, 51, 52, 53, 59, 68, 73, 76, 78, 82, 86, 87, 102, 113, 118, 126, 130, 133, 136, 140, 144, 154, 156, 160, 165, 165, 172, 173, 179, 182, 188, 199, 202, 210, 220, 223, 228, 231, 234, 235], "permittivity_that_each_adds": [0.33, 0.47, 0.3, 0.61, 0.1, 0.15, 0.14, 0.16, 0.4, 0.08, 0.14, 0.03, 0.05, 0.02, 0.17, 0.0, 0.2, 0.22, 0.12, 0.21, 0.06, 0.07, 0.1, 0.04, 0.04, 0.27, 0.06, 0.12, 0.24, 0.06, 0.16, 0.02, 0.02, 0.03, 0.05, 0.07, 0.06, 0.06, 0.17, 0.07, 0.0, 0.01, 0.13, 0.08, 0.07, 0.04, 0.1, 0.06, 0.08, 0.07, 0.11], "other_optical_frequencies_cm-1": [], "highest_polar_longitudinal_frequency_cm-1": 241}, "structure": {"cell": {"a": 7.378, "b": 7.234, "c": 10.409, "alpha": 93.43, "beta": 89.21, "gamma": 119.06}, "sites": [["Ag", "1a", 0, 0, 0], ["Ag", "1a", 0.0659, 0.6698, 0.2767], ["Ag", "1a", 0.0318, 0.348, 0.6717], ["Ag", "1a", 0.3008, 0.6136, -0.1065], ["Hg", "1a", 0.3139, 0.4265, 0.3386], ["Hg", "1a", 0.8131, 0.8084, 0.5416], ["Hg", "1a", 0.6887, 0.0466, 0.2542], ["Sn", "1a", 0.3714, 1.0151, 0.6146], ["Sn", "1a", 0.6569, 0.3387, -0.0367], ["Se", "1a", -0.0422, 0.3379, 0.4113], ["Se", "1a", 0.0542, 0.0065, 0.729], ["Se", "1a", 0.4078, 0.6944, 0.658], ["Se", "1a", 0.3436, 1.0438, 0.3731], ["Se", "1a", 0.3401, 0.3562, 0.0456], ["Se", "1a", 0.6812, 0.366, 0.7123], ["Se", "1a", 0.6359, -0.0166, 0.0061], ["Se", "1a", 0.6955, 0.6849, 0.3146], ["Se", "1a", 1.0104, 0.649, 0.0267]], "relaxed_in": "r²SCAN+rVV10", "starting_structure": "a calculated one from the Materials Project"}, "ground_state": {"method": "r²SCAN+rVV10", "program": "dft", "energy_above_hull_meV_per_atom": 28, "magnetic_order": "none"}, "notes_on_the_results": {"notes": ["The least direct gap is only 0.52 eV in r²SCAN+rVV10, whose gaps are usually too narrow, so the electronic permittivity and the figures that grow with it may be too large. In our tests r²SCAN's ε∞ was 7% above measurement in GaAs, but 29% in Cu₂O, whose band edge has d states.", "Of the 6.41 that the ions add to the mean permittivity, 0.61 comes from the vibration at 24 cm⁻¹ (kinetic energy 44% Hg, 24% Se and 24% Ag). The lowest vibration that adds 0.1 or more is at 17 cm⁻¹ (58% Hg, 20% Ag and 19% Se), and adds 0.33. The polar vibrations' mean frequency, weighted by what each adds and taken over inverse squares, is 35 cm⁻¹.", "The lowest optical vibration's kinetic energy is 58% Hg, 20% Ag and 19% Se, and the highest one's 56% Se and 34% Sn.", "The lowest frequency is too near zero to tell whether the crystal would distort, since for such a vibration a real one under 20 cm⁻¹ can't be told from an imaginary one.", "The remaining notes are on the crystal's structure and ground state.", "The crystal's relaxation moved far from the starting structure."]}, "run_times": {"this_property": ["r²SCAN+rVV10 finite-difference Γ-point phonons with their ground state (18 atoms, 90 k-points): 47 min on 16 vCPUs (AMD EPYC).", "r²SCAN+rVV10 finite-difference Γ-point phonons with their ground state (18 atoms, 320 k-points): 4.2 min on one H100 GPU.", "r²SCAN DFPT permittivity and Born charges with their ground state (18 atoms, 90 k-points, further k-points of its own for the field's response): 12 min on 16 vCPUs (AMD EPYC).", "Together these used 16 vCPU-hours and 4.2 min of an H100."]}}